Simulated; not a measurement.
{"formula": "HgSn2As2", "space_group": "R-3m", "property": "plasma frequency and Fermi velocity", "method": {"name": "r²SCAN+rVV10", "program": "The DFT code and BoltzTraP2 26.3.1", "known_error": "In our tests on 28 metals, its plasma frequencies missed the measured ones by 13% in the median and were mostly too high, most of all in the magnets Fe and FeSn, at 1.7 and 2.6 times the measured."}, "notes": ["BoltzTraP2 interpolated the bands from 515 irreducible k-points. The sums over the Fermi surface are at 300 K, without spin–orbit coupling. The plasma frequency is Drude's, unscreened. All electrons are taken to have one mean free path λ, which isn't calculated. Correlations that make electrons heavier are left out."], "values": {"plasma_frequency_eV": 5.33, "rms_fermi_velocity_1e5_m_per_s": 9.87, "resistivity_times_mean_free_path_1e-16_ohm_m2": 17.9, "lowest_plasma_frequency_eV": 4.32, "highest_plasma_frequency_eV": 5.77, "resistivity_times_mean_free_path_along_best_axis_1e-16_ohm_m2": 15.7, "resistivity_times_mean_free_path_along_worst_axis_1e-16_ohm_m2": 24.7}, "structure": {"cell": {"a": 4.022, "c": 27.169}, "sites": [["Hg", "3a", 0, 0, 0], ["Sn", "6c", 0, 0, 0.4102], ["As", "6c", 0, 0, 0.2079]], "relaxed_in": "r²SCAN+rVV10", "starting_structure": "a calculated one from the Alexandria database"}, "ground_state": {"method": "r²SCAN+rVV10", "program": "dft", "energy_above_hull_meV_per_atom": 93, "magnetic_order": "none"}, "notes_on_the_results": {"notes": ["The plasma frequency is 5.77 eV in the ab plane and 4.32 along c, with a root mean square of 5.33. On their own k-mesh, these sums have 0.28 states per eV and atom at the Fermi level.", "The resistivity times λ is 15.7 × 10⁻¹⁶ Ω m² in the ab plane and 24.7 along c, with a harmonic mean of 17.9."]}, "run_times": {"this_property": ["r²SCAN+rVV10 single point with band energies (5 atoms, 432 k-points, bands at 80 k-points): 8 s on 4 vCPUs (AMD EPYC).", "r²SCAN+rVV10 single point with band energies, 4 runs (5 atoms, 432 k-points): from 8 s (bands at 198 k-points) to 15 s (bands at 320 k-points) on 16 vCPUs (AMD EPYC), summing to 43 s.", "BoltzTraP2, band interpolation and Boltzmann transport, 3 runs (5 atoms, 4 bands): from 9 s (198 irreducible k-points) to 11 s (515 irreducible k-points) on 4 vCPUs (AMD EPYC), summing to 30 s.", "Together these used 14 vCPU-minutes."]}}